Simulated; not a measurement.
{"formula": "LiCoAs", "space_group": "P4/nmm", "property": "shifts of the vibrations at Γ with pressure", "method": {"name": "harmonic modes at Γ, from force constants by displacements in r²SCAN, in cells with 2% less and more volume, with the shape and atoms relaxed, in the same magnetic order", "program": "The DFT code, with our own scripts for the modes and their slopes", "known_error": "In our only test on a metal, Sb, the slope was nearly twice the measured one, while in 14 insulators without moments, half of 62 measured slopes, all under 10 cm⁻¹ per GPa, were met within 0.4."}, "notes": ["A Grüneisen parameter is −d ln ν/d ln V, and a slope is that times the frequency over the bulk modulus, both at zero pressure and 0 K.", "In our tests, two codes' Grüneisen parameters differed by up to 0.15 for lines above 170 cm⁻¹, and mostly by up to 0.4 for those from 90 to 150, and none under 90 was compared. For a line near 90 cm⁻¹ that pressure softens fast, they were −5.9 and −4.4.", "In our tests on 20 non-magnetic metals in r²SCAN, 1.5 times the k-points along each axis changed the highest line's Grüneisen parameter by 3% or less in 18, and by 10 and 14% in the other two.", "The magnetic order lowers the symmetry, and so splits some lines. Their means are given.", "The k-points can move a metal's low modes far: in our tests a denser mesh raised one by half in one metal, and made a large imaginary one real in another.", "The remaining notes are on the crystal's structure and ground state.", "r²SCAN can give a metal moments that are too large, or that the real one lacks, and can choose the wrong order."], "caution": "Some of these results are doubtful; see the notes after them.", "structure": {"origin_choice": 2, "cell": {"a": 3.782, "c": 6.019}, "sites": [["Li", "2c", 0.25, 0.25, 0.3297], ["Co", "2a", 0.75, 0.25, 0], ["As", "2c", 0.25, 0.25, 0.7755]], "relaxed_in": "r²SCAN", "starting_structure": "a calculated one from the Materials Project"}, "values": {"highest_mode_slope_cm-1_per_GPa": 14.0, "highest_mode_gruneisen_parameter": 2.46, "least_gruneisen_parameter_of_modes_from_50_cm-1": 0.6, "modes": [{"frequency_cm-1": 134, "symmetry": "Eg", "allowed_in": "Raman", "gruneisen_parameter": 0.6, "slope_cm-1_per_GPa": 1.4, "kinetic_energy_and_motion": "As 77%, Co 22%"}, {"frequency_cm-1": 208, "symmetry": "A1g", "allowed_in": "Raman", "gruneisen_parameter": 1.02, "slope_cm-1_per_GPa": 3.5, "kinetic_energy_and_motion": "As 99%"}, {"frequency_cm-1": 209, "symmetry": "B1g", "allowed_in": "Raman", "gruneisen_parameter": 0.95, "slope_cm-1_per_GPa": 3.3, "kinetic_energy_and_motion": "Co 100%; stretches Co–As"}, {"frequency_cm-1": 256, "symmetry": "Eu", "allowed_in": "infrared", "gruneisen_parameter": 0.94, "slope_cm-1_per_GPa": 4.0, "kinetic_energy_and_motion": "Co 54%, As 26%, Li 20%; stretches Co–As"}, {"frequency_cm-1": 256, "symmetry": "Eg", "allowed_in": "Raman", "gruneisen_parameter": 1.29, "slope_cm-1_per_GPa": 5.4, "kinetic_energy_and_motion": "Li 53%, Co 39%"}, {"frequency_cm-1": 274, "symmetry": "A2u", "allowed_in": "infrared", "gruneisen_parameter": 1.37, "slope_cm-1_per_GPa": 6.2, "kinetic_energy_and_motion": "As 47%, Co 47%; stretches Co–As"}, {"frequency_cm-1": 290, "symmetry": "Eu", "allowed_in": "infrared", "gruneisen_parameter": 1.61, "slope_cm-1_per_GPa": 7.7, "kinetic_energy_and_motion": "Li 75%, As 21%"}, {"frequency_cm-1": 312, "symmetry": "Eg", "allowed_in": "Raman", "gruneisen_parameter": 1.5, "slope_cm-1_per_GPa": 7.7, "kinetic_energy_and_motion": "Li 46%, Co 39%; stretches Co–As"}, {"frequency_cm-1": 333, "symmetry": "A2u", "allowed_in": "infrared", "gruneisen_parameter": 2.39, "slope_cm-1_per_GPa": 13.1, "kinetic_energy_and_motion": "Li 88%"}, {"frequency_cm-1": 346, "symmetry": "A1g", "allowed_in": "Raman", "gruneisen_parameter": 2.46, "slope_cm-1_per_GPa": 14.0, "kinetic_energy_and_motion": "Li 99%"}], "bulk_modulus_GPa": 61, "percent_change_of_axes_for_1_percent_of_volume": {"a": 0.3, "c": 0.39}}, "ground_state": {"method": "r²SCAN", "program": "dft", "energy_above_hull_meV_per_atom": 0, "magnetic_order": "antiferromagnetic"}, "notes_on_the_results": {"notes": ["In frozen waves, with the same functional and other k-points, the mode nearest to the one at 290 cm⁻¹ lies at 277, so that frequency is doubtful.", "If it's really a metal, free electrons largely hide the infrared lines.", "A separate calculation of its harmonic spectrum, by frozen waves, found no imaginary mode at its own wavevectors.", "The remaining notes are on the crystal's structure and ground state.", "In its magnetic order, a distortion strains the crystal by up to 1.2%, which is averaged out in the structure that is given."]}, "run_times": {"this_property": ["r²SCAN relaxation in a fixed cell, 6 runs (12 atoms, 480 k-points, spin-polarised): from 13 s (1 step) to 27 s (3 steps) on 16 vCPUs (AMD EPYC), summing to 2.2 min.", "r²SCAN finite-difference Γ-point phonons with their ground state, 3 runs (12 atoms, 480 k-points, spin-polarised): 12 to 20 min each on 16 vCPUs, summing to 52 min.", "Together these used 14 vCPU-hours."]}}